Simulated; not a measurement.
{"formula": "Ag2AlGeS4", "space_group": "I-4", "property": "effective masses", "method": {"name": "r²SCAN without spin–orbit coupling or phonons, as the bare bands' conductivity masses, averaged over each edge's carriers at 300 K", "program": "The DFT code and BoltzTraP2 26.3.1", "known_error": "We have no test on magnets, whose masses depend strongly on the functional."}, "notes": ["A carrier's mass is the harmonic mean over directions.", "The distance to the next band is the least at one k-point, among the states within 0.1 eV of the edge.", "The masses are averaged over magnetic domains.", "The moments are held in their order, which a real crystal may have lost at 300 K. Another order, even of nearly the same energy, can halve or double a heavy mass.", "The remaining notes are on the crystal's structure and ground state.", "r²SCAN can choose the wrong magnetic order, or give one to a crystal that really has none."], "caution": "Some of these results are doubtful; see the notes after them.", "values": {"electron_mass_mₑ": 2.3, "electron_masses_by_direction_mₑ": {"in the ab plane": 1.9, "along c": 3.5}, "electron_density_of_states_mass_mₑ": 3.9, "effective_density_of_conduction_states_at_300_K_per_cm3": 1.9e+20, "distance_to_the_next_conduction_band_of_its_spin_eV": 1.29, "hole_mass_mₑ": 2.0, "hole_masses_by_direction_mₑ": {"in the ab plane": 2.3, "along c": 1.6}, "hole_density_of_states_mass_mₑ": 2.8, "effective_density_of_valence_states_at_300_K_per_cm3": 1.2e+20, "distance_to_the_next_valence_band_of_its_spin_eV": 1.3}, "structure": {"cell": {"a": 5.771, "c": 10.757}, "sites": [["Ag", "2a", 0, 0, 0], ["Ag", "2c", 0, 0.5, 0.25], ["Al", "2b", 0, 0, 0.5], ["Ge", "2d", 0, 0.5, 0.75], ["S", "8g", 0.2187, 0.2376, 0.6195]], "relaxed_in": "r²SCAN", "starting_structure": "a calculated one from the Alexandria database"}, "ground_state": {"method": "r²SCAN", "program": "dft", "energy_above_hull_meV_per_atom": 114, "magnetic_order": "antiferromagnetic"}, "notes_on_the_results": {"notes": ["The gap of these bands, 0.19 eV, is well under HSE06's, 0.61, so their edges may be other states than the real ones, or have other shapes.", "The magnetic cell is twice as large as the crystal's primitive cell. That folds the bands, so the next band can be the same one, brought from another wavevector.", "The remaining notes are on the crystal's structure and ground state.", "In r²SCAN, a gap as narrow as this crystal's is often half the real one, or less."]}, "run_times": {"this_property": ["r²SCAN single point with band energies, 6 runs (16 atoms, 288 k-points, spin-polarised): from 42 s (bands at 2 k-points) to 2.7 min (bands at 320 k-points) on 16 vCPUs (AMD EPYC), summing to 10 min.", "BoltzTraP2, band interpolation and Boltzmann transport (16 atoms, 4 bands, 592 irreducible k-points): 9 s on 4 vCPUs (AMD EPYC).", "Together these used 2.7 vCPU-hours."]}}